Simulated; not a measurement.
{"formula": "ErBi2O4Br", "space_group": "P4/mmm", "property": "dielectric response", "method": {"name": "r²SCAN perturbation theory, at 0 K", "program": "our DFT code", "known_error": "In our tests of r²SCAN on salts of Pb or Bi, without spin–orbit coupling, the static permittivity was typically 17% from the measured one and up to 68% (12 crystals), and no electronic permittivity under 10 was compared with a measurement, but no tested crystal had 4f in the core."}, "notes": ["The indices and the reflectance, at normal incidence, hold well below the gap and above the vibrations, and the polarisability is by Clausius and Mossotti's relation. A single permittivity is a mean over directions, and the single index and the reflectance follow from the mean electronic permittivity. The principal indices are listed lowest first, and the birefringence is their spread.", "Tensors have x along a and y in the plane of a and b, and a Born tensor is that of the atom at its site's listed position, with a row for each direction of the field.", "The listed frequencies are harmonic, at Γ and transverse, with each degenerate set given once. Stability away from Γ wasn't calculated.", "The remaining notes are on the crystal's structure and ground state.", "Er is calculated as trivalent, with its 4f electrons held in the core, so their moment and levels are left out. Its PAW file is pslibrary's, regenerated with an added f projector that was set by agreement with VASP.", "The gap in r²SCAN is typically 20 to 30% too narrow, by our tests.", "With spin–orbit coupling a gap in r²SCAN is usually too narrow, so it needn't be nearer the real one than the gap without.", "The ground state's values with spin–orbit coupling are our DFT code's without it, plus the changes that VASP finds in r²SCAN, since our DFT code can't add it with our PAW files that hold 4f electrons in the core."], "caution": "The crystal's structure or ground state is in some doubt; see the notes after the results.", "structure": {"cell": {"a": 3.858, "c": 9.241}, "sites": [["Er", "1a", 0, 0, 0], ["Bi", "2h", 0.5, 0.5, 0.2666], ["O", "4i", 0, 0.5, 0.1464], ["Br", "1b", 0, 0, 0.5]], "relaxed_in": "r²SCAN", "starting_structure": "a measured one from the Crystallography Open Database"}, "values": {"static_permittivity": 23.0, "electronic_permittivity": 5.34, "ionic_permittivity": 17.7, "refractive_index": 2.31, "principal_refractive_indices": [2.208, 2.362, 2.362], "birefringence": 0.154, "reflectance_below_the_gap": 0.157, "electronic_polarisability_Å3_per_formula_unit": 19.4, "static_permittivity_tensor": [[26.3, 0, 0], [0, 26.3, 0], [0, 0, 16.5]], "electronic_permittivity_tensor": [[5.58, 0, 0], [0, 5.58, 0], [0, 0, 4.88]], "born_charges_e": [{"site": "Er", "mean": 4.18, "tensor": [[3.68, 0, 0], [0, 3.68, 0], [0, 0, 5.17]]}, {"site": "Bi", "mean": 4.3, "tensor": [[5.04, 0, 0], [0, 5.04, 0], [0, 0, 2.82]]}, {"site": "O", "mean": -2.73, "tensor": [[-3.81, 0, 0], [0, -2.16, 0], [0, 0, -2.23]]}, {"site": "Br", "mean": -1.85, "tensor": [[-1.83, 0, 0], [0, -1.83, 0], [0, 0, -1.88]]}], "infrared_active_frequencies_cm-1": [71, 79, 105, 193, 269, 419, 470], "permittivity_that_each_adds": [5.65, 2.92, 0.37, 0.03, 7.32, 0.93, 0.44], "other_optical_frequencies_cm-1": [59, 126, 277, 310, 443, 469, 553], "highest_polar_longitudinal_frequency_cm-1": 546}, "ground_state": {"method": "r²SCAN", "program": "our DFT code", "energy_above_hull_meV_per_atom": 0, "magnetic_order_without_4f_moments": "none"}, "notes_on_the_results": {"notes": ["Of the 17.7 that the ions add to the mean permittivity, 7.32 comes from the vibration at 269 cm⁻¹ (kinetic energy 90% O), 5.65 from that at 71 cm⁻¹ (88% Br) and 2.92 from that at 79 cm⁻¹ (85% Br and 11% Er). The polar vibrations' mean frequency, weighted by what each adds and taken over inverse squares, is 101 cm⁻¹.", "The lowest optical vibration's kinetic energy is 96% Bi, and the highest one's 96% O.", "The structure's symmetry forbids piezoelectricity.", "The remaining notes are on the crystal's structure and ground state.", "The ground state's band edges weren't searched for again with spin–orbit coupling, so its gap with that may be too wide."]}, "run_times": {"this_property": ["Our DFT code, r²SCAN DFPT Γ-point phonons, permittivity and Born charges with their ground state (8 atoms, 100 k-points, 400-point k-mesh for the field's response in a reduced basis, 1,176-point k-mesh for the sum of the electric susceptibility): 68 s on 16 vCPUs (AMD EPYC)."]}}